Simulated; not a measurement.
{"formula": "Ca2MnAlO5", "space_group": "Ima2", "property": "phonon-limited electrical resistivity", "method": {"name": "Harmonic phonons and their coupling to each spin's electrons by linear response in PBEsol, without spin–orbit coupling, and then the Boltzmann equation with the spins held in the ground state's order, whose result our own script scales to the converged plasma energies", "program": "dft", "known_error": "It leaves out magnons and disorder of the spins, and in our tests it gave 0.24 to 0.79 times the measured resistivities of seven magnets that are ordered at 300 K, and Fe's current a polarisation of 21%, against 77% measured in a film (arXiv:2412.20531)."}, "notes": ["The mesh of phonons stands for a supercell 14 Å wide.", "The resistivity that is given without an axis is the inverse of the conductivity's mean over directions, any mean free path is a mean too, and each plasma energy a root mean square.", "The current is shared between the spins by Ziman's formula, as if only phonons scattered, and no collision flipped a spin.", "Magnons and disorder of the spins are left out. They add to the resistivity and mix the two spins' currents, the more so the nearer the ordering temperature is, which isn't calculated here.", "A magnet's phonons are interpolated plainly, with no correction from the mesh for the Fermi surface, which can put λ a fifth or more off.", "These numbers are for spins that are held in order, which can itself make directions differ. If the real crystal orders only below 300 K, or not at all, then at 300 K its current isn't polarised, and any disordered moments may scatter more than the phonons do.", "It's in PBEsol since we don't run r²SCAN's linear response on magnets.", "The remaining notes are on the crystal's structure and ground state.", "Without a U, r²SCAN can turn an insulating oxide or halide with moments into a metal.", "r²SCAN can give a metal moments that are too large, or that the real one lacks, and can choose the wrong order."], "caution": "Some of these results are doubtful; see the notes after them.", "values": {"resistivity_300K_microohm_cm": 320, "resistivity_by_axis_300K_microohm_cm": {"a": 1300, "b": 220, "c": 260}, "current_weighted_mean_free_path_300K_nm": 3.1, "currents_spin_polarisation_towards_the_majority_percent": 100, "carriers_by_spin": {"majority": {"plasma_energy_eV": 1.8, "states_at_fermi_level_per_eV_per_atom": 0.082, "electron_phonon_coupling_lambda": 1.31, "transport_electron_phonon_coupling": 1.07}, "minority": {"has_next_to_no_states_at_fermi_level": true}}}, "structure": {"cell": {"a": 14.661, "b": 5.543, "c": 5.276}, "sites": [["Ca", "8c", 0.1104, 0.0294, 0], ["Mn", "4a", 0, 0, 0.4904], ["Al", "4b", 0.25, 0.5738, 0.0318], ["O", "4b", 0.25, 0.6437, 0.3655], ["O", "8c", 0.0131, 0.7465, 0.2419], ["O", "8c", 0.1474, 0.0698, 0.4619]], "relaxed_in": "r²SCAN", "starting_structure": "a measured one from the Crystallography Open Database"}, "ground_state": {"method": "r²SCAN", "program": "dft", "energy_above_hull_meV_per_atom": 0, "magnetic_order": "ferromagnetic", "kind_of_order_is_decided_in_this_method": false}, "notes_on_the_results": {"notes": ["The ground state is a semimetal, whose bands overlap by under 0.5 eV, so the values depend strongly on where the functional puts the bands' edges. Two such crystals that we compared with measurements got only about a third of their measured resistivities.", "The values aren't for the structure given, but for the one to which it relaxes again in PBEsol, where its volume is 1.2% smaller. The moments within its atoms' spheres are 2% below the ground state's, and its net moment is 4.00 μB per formula unit, against the ground state's 4.00.", "Any mean free path isn't scaled to the converged plasma energies, and its convergence wasn't checked. With an eighth of the points on the mesh for the Fermi surface, the resistivity differs by up to 22%. For any spin that carries much of the current, the full mesh's density of states is within 3% of the converged one. The phonons' own mesh wasn't refined. The phonons were calculated directly at none of the wavevectors that would double the primitive cell, so an instability there could be missed.", "It has few states at the Fermi level, so the values depend strongly on where PBEsol puts the bands' edges.", "The remaining notes are on the crystal's structure and ground state.", "The magnetic order is undecided, since the lowest states are too close to rank with confidence.", "The gap depends on the order: in r²SCAN and on the same k-points, another state, with opposed spins and no net moment, has a gap of 0.89 eV."]}, "run_times": {"this_property": ["PBEsol single point (18 atoms, 48 k-points, spin-polarised): 33 s on 4 vCPUs (Intel Xeon).", "PBEsol single point (18 atoms, 480 k-points, spin-polarised): 32 s on 16 vCPUs (Intel Xeon).", "PBEsol relaxation (18 atoms, 200 k-points, spin-polarised, 6 steps): 35 s on 16 vCPUs (Intel Xeon).", "PBEsol DFPT electron–phonon coupling with its ground state and Boltzmann resistivity (18 atoms, 72 k-points, 9-point q-mesh, 1,944-point fine k- and q-mesh, spin-polarised): 39 min on 60 vCPUs (Intel Xeon).", "Together these used 39 vCPU-hours."]}}